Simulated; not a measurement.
{"material": "amorphous Ge₄₉Se₄₀Te₁₁", "family": "selector and phase-change alloys", "design": {"base": "Ge", "second": "Te", "second_percent": 11, "third": "Se", "third_percent": 40, "fourth": null, "fourth_percent": 0}, "nominal_atomic_percent": {"Ge": 49.0, "Se": 40.0, "Te": 11.0}, "method": "A learned potential (a NEP) cooled 6 melts of about 100 atoms (starting temperature 1200 K) at 0.7 K/ps, under 0.3 GPa, and another, PET-MAD, annealed them. r²SCAN+rVV10 then relaxed each glass's atoms and volume at 0 K. The melts were cooled under a load, which was chosen to bring six trial glasses near their measured densities. So fast a quench leaves more disorder than a real glass has, and the composition may really crystallise or unmix. VASP then calculated the cells in r²SCAN+rVV10 at one k-point, without spin. A cell counts as relaxed if no force is over 0.15 eV/Å. A learned potential proposes how the ions follow a strain or a field, and directions in which it slides are pinned. That can leave one cell's modulus a fifth too high. The moduli are Voigt's averages, an upper bound. Neighbours are counted within 0.4 Å of the sum of their covalent radii but not across four-membered rings, and their means are over the atoms. The mean bond length averages each kind of bond's median. The formation energy is from the elements' crystals and molecules, whose runs had their own cutoff and k-meshes, with no correction. The electrons' responses are plain r²SCAN's. The spectrum is of independent electrons on a finer mesh, with the empty bands raised by HSE06's shift. Tauc's line is fitted where α is 100,000 to 400,000 per cm. The index is at 1550 nm, from that spectrum alone. The index leaves out the defects' absorption, below the Tauc gap or under 0.25 eV in r²SCAN. A nearly gapless cell's index can be a fifth from the others'.", "check_against_measurements": {"summary": "Against measurements on chalcogenide films and glasses, this method's mean error, and its root-mean-square error in a change, were: density 3% low and 4% (32 cases, and 1 with no value); Young's modulus 14% low and 20% (32 cases); index 7% high and 11% (18 cases); dielectric constant κ 4% high and 24% (8 cases, and 2 with no value); Tauc gap 22% low and 29% (27 cases). Over amorphous materials of all sorts, they were 1% high and 2% for 50 bond lengths, and 1% high and 13% for 53 coordination numbers. Between like materials the Tauc gap did no better than predicting no change. There were too few cases to judge dielectric constant κ. No formation energy or thermal conductivity was compared.", "properties": {"density": {"bar": "met", "least_change_taken_as_resolved": "10%"}, "Young's modulus": {"bar": "missed, with an error in a change of 20%, against a bar of 13% and 44% for predicting no change", "least_change_taken_as_resolved": "22%"}, "refractive index": {"bar": "missed, with an error in a change of 11%, against a bar of 3.5% and 22% for predicting no change", "least_change_taken_as_resolved": "13%"}, "mean bond length": {"bar": "missed, with an error in a change of 2.7% among films, against a bar of 2% and 22% for predicting no change", "least_change_taken_as_resolved": "4%"}, "mean coordination number": {"bar": "missed, with an error in a change of 13% (15% among films), against a bar of 10% and 69% for predicting no change", "least_change_taken_as_resolved": "17%"}}, "failed": {"Tauc gap, between like materials": "an error in a change of 29%, against a bar of 9% and 24% for predicting no change"}}, "remarks": ["Tauc's line is fitted to the cells' mean r²SCAN spectrum of independent electrons, raised by that much, where α is 100,000 to 400,000 cm⁻¹."], "density_g_per_cm3": {"mean": 4.953, "standard_error": 0.024, "cells": 6}, "youngs_modulus_gpa": {"mean": 29.606, "standard_error": 0.819, "cells": 6}, "refractive_index": {"mean": 3.908, "standard_error": 0.094, "cells": 4}, "static_dielectric_constant": {"mean": 23.744, "standard_error": 2.214, "cells": 2}, "tauc_gap_ev": {"mean": 0.679, "standard_error": 0.025, "cells": 4}, "mean_coordination": {"mean": 2.993, "standard_error": 0.016, "cells": 6}, "mean_bond_length_angstrom": {"mean": 2.533, "standard_error": 0.005, "cells": 6}, "formation_energy_ev_per_atom": {"mean": -0.083, "standard_error": 0.004, "cells": 6}, "reuss_lower_bound_on_youngs_modulus_gpa": 27.088, "neighbours": {"Ge": {"Ge": {"number": 1.007, "median_distance_angstrom": 2.546}, "Se": {"number": 1.997, "median_distance_angstrom": 2.481}, "Te": {"number": 0.554, "median_distance_angstrom": 2.707}}, "Se": {"Ge": {"number": 2.446, "median_distance_angstrom": 2.481}}, "Te": {"Ge": {"number": 2.47, "median_distance_angstrom": 2.707}}}, "spectrum": {"note": "Near and below the gap it includes the defect states that so fast a quench leaves.", "photon_energy_ev": [0.2, 0.7, 1.2, 1.7, 2.2, 2.7, 3.2, 3.7], "epsilon_2": [0.0, 3.343, 4.449, 7.26, 8.838, 10.528, 12.247, 13.101]}, "notes_on_the_results": {"remarks": ["Cell 2 gave no response to a field. Its ε∞ was very uneven or far too large, as a level in the gap can make it, and is left out.", "Cell 4 gave no response to a field. Its ε∞ was very uneven or far too large, as a level in the gap can make it, and is left out.", "HSE06's highest filled and lowest empty levels at Γ, which may be a defect's, lie 1.02, 0.69, 0.64, 0.75 eV apart in the cells. It puts the six levels on each side of the gap 0.34 eV further apart, on average, than r²SCAN does.", "The cells' own indices are 3.701, 4.126, 3.902, 3.964, and those cells' mean density is 4.972 g/cm³.", "These cells' mean spectrum absorbs at the index's wavelength (α is about 50,000 cm⁻¹), so that figure is the real part."]}, "run_times": ["melt and quench on a learned NEP in LAMMPS, and an anneal on PET-MAD-S 1.6, 6 runs (100 atoms): 1,473 to 1,800 s each on 4 vCPUs (AMD EPYC).", "r²SCAN+rVV10 relaxation in VASP, 6 runs (100 atoms): 490 to 1,274 s each on 16 vCPUs (AMD EPYC, Intel Xeon).", "r²SCAN response to a field in VASP, 4 runs (100 atoms): 2,149 to 3,060 s each on 16 vCPUs (AMD EPYC, Intel Xeon).", "r²SCAN+rVV10 force constants in VASP, 4 runs (100 atoms): 420 to 930 s each on 16 vCPUs (AMD EPYC, Intel Xeon).", "r²SCAN+rVV10 elastic constants in VASP, 6 runs (100 atoms): 598 to 1,309 s each on 16 vCPUs (AMD EPYC, Intel Xeon).", "HSE06 levels in VASP, 4 runs (100 atoms): 163 to 210 s each on 16 vCPUs (AMD EPYC).", "r²SCAN optical spectrum in VASP, 4 runs (100 atoms): 392 to 1,023 s each on 16 vCPUs (AMD EPYC)."]}